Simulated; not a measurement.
{"formula": "CsK4Cl5", "space_group": "Immm", "property": "orbital make-up of the electronic states", "method": {"name": "r²SCAN+rVV10, with Löwdin's projections of the states", "program": "our DFT code", "known_error": "In our tests on 61 crystals, our DFT code and VASP agreed within 0.05 eV on a centre and 1 point on a share nine times in ten, but another choice of orbitals often changes a share by 10 to 60% of itself, and typically moves a centre by 0.1 eV, or by 0.3 for an early metal's d and 0.7 for a metal's p."}, "notes": ["Our DFT code projects the states on free atoms' orbitals, made orthogonal by Löwdin's method, and our own script averages over energy, so counts and shares are approximate.", "A shell's centre is the mean energy of the middle 80% of its filled states, over all its element's atoms, and its marks are the means around their 10% and 90% points. Its count includes its share of the bonds, so a formally empty shell has one too.", "Energies are from the valence-band top, and states are counted down to −17 eV. A shell may have gaps between its marks, so its centre is a mean and needn't be a level. Weight in a distant band can pull a mark far out, and the centre too.", "The shares of the highest filled and the lowest empty state are means over any states that are degenerate with them. Those within 0.3 eV can differ, since a flatter band nearby can outweigh that state.", "The empty d shell of Cs isn't projected on, so the other atoms' shares take in part of that weight.", "These states are calculated without spin–orbit coupling, which would split Cs 5p.", "The remaining notes are on the crystal's structure and ground state.", "The gap of a halide in r²SCAN+rVV10 is typically 25 to 35% too narrow, by our tests."], "caution": "Some of these results are doubtful; see the notes after them.", "structure": {"cell": {"a": 4.476, "b": 6.444, "c": 22.667}, "sites": [["Cs", "2a", 0, 0, 0], ["K", "4i", 0, 0, 0.2058], ["K", "4i", 0, 0, 0.3977], ["Cl", "2d", 0.5, 0, 0.5], ["Cl", "4j", 0.5, 0, 0.1124], ["Cl", "4j", 0.5, 0, 0.3022]], "relaxed_in": "r²SCAN+rVV10", "starting_structure": "a calculated one from the Alexandria database"}, "values": {"filled_shells": {"Cs 5p": {"electrons_per_atom": 6.0, "centre_eV": -5.75, "lower_mark_eV": -6.0, "upper_mark_eV": -5.1}, "K 3p": {"electrons_per_atom": 6.0, "centre_eV": -11.07, "lower_mark_eV": -11.2, "upper_mark_eV": -10.9}, "Cl 3p": {"electrons_per_atom": 5.8, "centre_eV": -0.53, "lower_mark_eV": -0.9, "upper_mark_eV": -0.2}}, "shares_within_0.3_eV_of_the_valence_band_top_percent": {"Cl 3p": 96, "the rest": 4}, "shares_within_0.3_eV_of_the_conduction_band_bottom_percent": {"Cl 3p": 2, "the rest": 98}, "shares_of_the_highest_filled_state_percent": {"Cl 3p": 91, "the rest": 9}, "shares_of_the_lowest_empty_state_percent": {"the rest": 100}}, "ground_state": {"method": "r²SCAN+rVV10", "program": "our DFT code", "energy_above_hull_meV_per_atom": 27, "magnetic_order": "none"}, "notes_on_the_results": {"notes": ["The highest energy at which Cs 5p holds most of the states is −5.52 eV, and the next band begins 4.30 eV above that. The highest energy at which K 3p holds most of the states is −10.77 eV, and the next band begins 4.75 eV above that.", "The rest of the states lies in shells that aren't named, such as most elements' outer s, or in no orbital, as between the atoms. At the conduction-band bottom it is so large that the named shells are a poor description. Most metals' empty p shells aren't projected on, so their neighbours' counts and shares take in part of that weight."]}, "run_times": {"this_property": ["Our DFT code, r²SCAN+rVV10 single point with density of states (10 atoms, 6×6×6 k-mesh, 13×13×13 k-mesh for the density of states): 32 s on 16 vCPUs (Intel Xeon)."]}}